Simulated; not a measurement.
{"formula": "BaAlTaO5", "space_group": "C2/c", "property": "large polarons", "method": {"name": "r²SCAN, by Fröhlich's model and Feynman's solution of it, from the band masses, the Born charges and the vibrations at Γ", "program": "dft", "known_error": "In our tests on six simple semiconductors and halides, the electrons' coupling lay within 20% of the value that follows from measurements in five (listed by Devreese, arXiv:cond-mat/0004497) and was half of it in CuCl (whose measured phonon we took from memory), and holes, edges of d or f bands and compounds of Pb, Bi or Po weren't tested."}, "notes": ["Spin–orbit coupling is left out. Where an edge is made of the levels of Ta, other than s levels, it can change that carrier's mass severalfold, and the other values change with the mass.", "Masses are in electron masses, at the polar phonons' energy from each band edge, and α is the Fröhlich coupling. The model leaves out short-range forces, which can trap a carrier whatever its α.", "Here k is in the reciprocal vectors of the cell that is given.", "The remaining notes are on the crystal's structure and ground state.", "In a wide-gap oxide of Ti, V, Nb, Ta, Mo or W, the gap in r²SCAN is typically 0 to 15% below the measured edge of absorption, by our tests."], "values": {"electron_frohlich_coupling": null, "electron_polaron_binding_meV": null, "electron_polaron_mass_m_e": null, "hole_frohlich_coupling": null, "hole_polaron_binding_meV": null, "hole_polaron_mass_m_e": null, "mean_longitudinal_polar_phonon_meV": 72}, "structure": {"cell": {"a": 7.047, "b": 9.353, "c": 7.521, "beta": 114.51}, "sites": [["Ba", "4e", 0, 0.3323, 0.25], ["Al", "4e", 0, 0.6897, 0.25], ["Ta", "4a", 0, 0, 0], ["O", "4e", 0, 0.056, 0.25], ["O", "8f", 0.0854, 0.1986, 0.6051], ["O", "8f", 0.2043, 0.4282, 0.8985]], "relaxed_in": "r²SCAN", "starting_structure": "a calculated one from the Alexandria database"}, "ground_state": {"method": "r²SCAN", "program": "dft", "energy_above_hull_meV_per_atom": 39, "magnetic_order": "none"}, "notes_on_the_results": {"notes": ["ε∞ is 3.79 and ε₀ is 19.1, and 1/ε∞ − 1/ε₀, as a mean over directions, is 0.208. The longitudinal polar modes that screen most lie between 36 and 102 meV.", "Electrons, at the zone-boundary point k = (0.5, 0.5, 0): the conductivity mass is 1.5, and α uses ⟨√m⟩² = 2.8. Summed over the polar modes, α is 4.87, and with a mean phonon of 72 meV the length √(ħ/2mω) is 4.3 Å. The polaron is bound by 378 meV, and its mass is 30. With the band's anisotropy, the coupling is taken to add to the polaron's mass as α = 7.43 would in a round band. By direction and band, the masses run from about 0.64 to 26 or more, so one mass stands for them only roughly. The polaron's mass is unsure, since at so strong a coupling it rises steeply with any error in α, and the carrier may trap itself. None of these numbers for the electrons counts as a value, since in r²SCAN another valley at Γ, or a flat stretch of the band, lies within 0.05 eV of their edge, and the model leaves that out.", "Holes, at a point near k = (0.48, 0.04, −0.12): the conductivity mass is 2.1, and α uses ⟨√m⟩² = 2.3. Summed over the polar modes, α is 4.54, and with a mean phonon of 72 meV the length √(ħ/2mω) is 4.8 Å. The polaron is bound by 348 meV, and its mass is 8.7. With the band's anisotropy, the coupling is taken to add to the polaron's mass as α = 5.09 would in a round band. By direction and band, the masses run from about 1.2 to 3.8 or more, so one mass stands for them only roughly. So heavy a carrier, with so short a length, may really be a small polaron, which this model doesn't describe. None of these numbers for the holes counts as a value, since in r²SCAN another valley at a point near the zone-boundary point k = (0, 1, 0), or a flat stretch of the band, lies within 0.05 eV of their edge, and the model leaves that out."]}, "run_times": {"this_property": ["r²SCAN DFPT Γ-point phonons, permittivity and Born charges with their ground state (16 atoms, 45 k-points, further k-points of its own for the field's response): 24 s on 16 vCPUs (AMD EPYC).", "r²SCAN single point with band energies, 2 runs (16 atoms, 45 k-points): 18 s (bands at 189 k-points) and 35 s (bands at 393 k-points) on 16 vCPUs (Intel Xeon).", "r²SCAN single point with band energies, 6 runs (16 atoms, 45 k-points): from 10 s (bands at 1 k-point) to 17 s (bands at 22 k-points) on 4 vCPUs (Intel Xeon), summing to 85 s.", "Together these used 26 vCPU-minutes."]}}